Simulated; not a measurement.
{"formula": "MnFeNiAl", "space_group": "F-43m", "property": "magnetocrystalline anisotropy and orbital moments", "method": {"name": "r²SCAN with spin–orbit coupling, by second variation with a local stand-in for r²SCAN's exchange–correlation kernel in the spins' response", "program": "dft", "known_error": "We haven't tested its orbital moments against measurements."}, "notes": ["Orbital moments are means over a site's atoms, within atomic spheres, in second variation, and positive where parallel to the atom's spin.", "The finest k-mesh has 256 points, with 110 empty bands and a smearing of 0.1 eV.", "The remaining notes are on the crystal's structure and ground state.", "r²SCAN puts the magnetic metals Cr, Fe and Co too low in energy beside many of their compounds, so one that has been made can seem unstable, most of all where that element is among its competing phases.", "r²SCAN can give a metal moments that are too large, or that the real one lacks, and can choose the wrong order."], "caution": "The crystal's structure or ground state is in some doubt; see the notes after the results.", "structure": {"cell": {"a": 5.734}, "sites": [["Mn", "4a", 0, 0, 0], ["Fe", "4c", 0.25, 0.25, 0.25], ["Ni", "4d", 0.75, 0.75, 0.75], ["Al", "4b", 0.5, 0.5, 0.5]], "relaxed_in": "r²SCAN", "starting_structure": "a calculated one from the Open Quantum Materials Database"}, "values": {"anisotropy_constant_MJ_per_m3": null, "spin_magnetisation_T": 0.9, "orbital_moments_μB": {"spins along a": {"Mn": 0.01, "Fe": 0.007, "Ni": 0.023}}}, "ground_state": {"method": "r²SCAN", "program": "dft", "energy_above_hull_meV_per_atom": 86, "magnetic_order": "ferrimagnetic"}, "notes_on_the_results": {"notes": ["In the calculated order, spins are opposed in 1/4 of the Fe–Mn pairs at 2.48 Å and in none of the Mn–Ni pairs at 2.48 Å. The real crystal's pattern can be another.", "Spin–orbit coupling is added to the collinear state by second variation. In r²SCAN the spin moments within atomic spheres are Mn 3.09; Fe 1.11 and −2.40; Ni 0.60 and 0.49; Al −0.06 μB.", "The crystal and its order are cubic, so to second order in the coupling no direction is favoured. The fourth-order constant that is left isn't calculated. In a metal it is usually some hundredths of a MJ/m³, but can be much more where an atom has a large orbital moment.", "The remaining notes are on the crystal's structure and ground state.", "In its magnetic order, a distortion shifts atoms by up to 0.04 Å, which is averaged out in the structure that is given."]}, "run_times": {"this_property": ["r²SCAN single point with force-theorem magnetic anisotropy (16 atoms, 256 k-points, spin-polarised): 64 s on 16 vCPUs (AMD EPYC)."]}}